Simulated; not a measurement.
{"formula": "TlPdInF6", "space_group": "C2", "property": "refractive index and optical absorption", "method": {"name": "r²SCAN by independent particles, moved to HSE06's gap, without excitons, local fields, phonons or spin–orbit coupling", "program": "dft", "known_error": "In our tests on 54 crystals with direct gaps over 1.2 eV, it missed the refractive index measured below the gap by 3% on average, while Abbe numbers were about a quarter too high, and absorption near the edge was often only half the measured."}, "notes": ["If this gap lies between the filled and the empty d levels of Pd, excitations within that shell can absorb light far below it.", "The onsets share the error of HSE06's gap. We have no test on such crystals, and in our tests on nine compounds of Pd, Pt or Ir without moments, none an oxide, fluoride or chloride, HSE06 missed the measured gap by 0.3 eV on average, either way.", "In our tests on five halides of Tl or Pb, HSE06's gap with the coupling was 0.4 to 1.0 eV narrower than the measured one.", "Coordinates of k are in the reciprocal axes of the conventional cell.", "The remaining notes are on the crystal's structure and ground state.", "In our tests on compounds of Rh, Ir, Pd, Pt or Au with oxygen or a halogen, the gap in r²SCAN was typically 30 to 50% narrower than HSE06's, which may itself be too wide."], "caution": "Some of these results are doubtful; see the notes after them.", "values": {"refractive_index_at_long_wavelengths": 1.59, "electronic_permittivity": 2.53, "refractive_index_at_589_nm": 1.61, "refractive_index_at_589_nm_by_polarisation": {"at 40° from c": 1.56, "at 45° from a": 1.64, "along b": 1.64}, "birefringence_at_long_wavelengths": 0.076, "birefringence_at_589_nm": 0.081, "abbe_number": 34, "onset_of_direct_absorption_at_1_per_μm_eV": 3.51, "onset_above_band_gap_eV": 0.04, "onset_of_direct_absorption_at_10_per_μm_eV": 4.92, "direct_absorption_at_589_nm_per_μm": 0, "efficiency_of_an_ideal_solar_cell_0.5_μm_thick_by_direct_absorption_percent": 0.6}, "structure": {"cell": {"a": 6.15, "b": 9.327, "c": 5.942, "beta": 94.44}, "sites": [["Tl", "2a", 0, 0, 0], ["Pd", "2b", 0, 0.6809, 0.5], ["In", "2b", 0, 0.3347, 0.5], ["F", "4c", 0.1264, 0.211, 0.7539], ["F", "4c", 0.1543, 0.5197, 0.6614], ["F", "4c", 0.193, 0.8301, 0.6521]], "relaxed_in": "r²SCAN", "starting_structure": "a calculated one from the Alexandria database"}, "ground_state": {"method": "r²SCAN", "program": "dft", "energy_above_hull_meV_per_atom": 104, "magnetic_order": "none"}, "notes_on_the_results": {"notes": ["Every transition is moved up by 1.86 eV, which makes the least direct gap 3.51 eV, as in HSE06. The band gap in HSE06 is 3.48 eV, and without phonons nothing is absorbed between the two.", "The transition across r²SCAN's least direct gap, at a point near k = (0.4, 0, −0.4), is weak: its Kane energy 2|p|²/m is 0.01 eV, as a mean over polarisations. No transition at that point up to 3.0 eV higher has a mean Kane energy of 1 eV.", "Up to 11 eV, the mean ε₂, smoothed by 0.1 eV, has 6 peaks, of which the lowest in energy and the most prominent are 0.25 at 4.4 eV, 0.81 at 5.0 eV, 2.6 at 7.4 eV and 2.9 at 8.7 eV.", "The shift exceeds the gap that it corrects, so the strength of the absorption near the edge is uncertain. If p, d or f levels of Tl form a band edge, spin–orbit coupling mixes them, which can brighten a weak or forbidden transition, though not one that parity forbids."]}, "run_times": {"this_property": ["HSE06 single point with band energies (9 atoms, 63 k-points, bands at 9 k-points): 30 s on 16 vCPUs (Intel Xeon).", "r²SCAN single point with independent-particle optics (9 atoms, 5×5×5 k-mesh, 82 bands, k·p interpolation between the k-points): 55 s on 4 vCPUs (Intel Xeon).", "r²SCAN single point with independent-particle optics (9 atoms, 5×5×5 k-mesh, 1 k-point for the optics, 20 empty bands): 26 s on 4 vCPUs (Intel Xeon).", "Together these used 13 vCPU-minutes."]}}